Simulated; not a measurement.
{"formula": "BaAgInP2", "space_group": "C2/m", "property": "relaxed structure and formation energy", "method": {"name": "r²SCAN+rVV10", "program": "dft"}, "notes": ["The hull is built from a list of measured and predicted phases of these elements, in the same method. Most of those were relaxed by a learned potential and then loosely by DFT, which in a few left the potential's cell as it was.", "In our tests the cohesive energies of 22 transition metals missed by 0.4 eV per atom on average, and a compound carries its elements' errors in proportion.", "A label such as P1 counts that element's sites, in the structure's order.", "The formation energy is relative to bcc Ba, fcc Ag, fcc In and black P (measured enthalpies usually start from red P or else from white P, which lies higher).", "Our list of phases has no other structure of this formula, so none was compared."], "caution": "Some of these results are doubtful; see the notes after them.", "values": {"formation_energy_eV_per_atom": -0.591, "energy_above_hull_meV_per_atom": 99, "cohesive_energy_eV_per_atom": 3.62, "band_gap_eV": 0.31, "gap_is_direct": false, "least_direct_gap_eV": 0.49, "density_g_per_cm3": 5.36, "volume_Å3_per_atom": 26.14, "magnetic_order": "none", "dimensions_of_bonding": 3, "is_polar": false, "nearest_neighbours_Å": {"In–P": 2.52, "Ag–P": 2.55, "Ba–P": 3.16}, "neighbours": {"Ba": "6 P at 3.16 to 3.77 Å, 3 Ag (1 at 3.56 and 2 at 3.72 Å) and 1 In at 3.71 Å [distorted BaP₆ trigonal prism; 1 more P at 4.25 Å]", "Ag": "4 P (2 at 2.55, 1 at 2.64 and 1 at 2.71 Å) and 2 In at 2.91 Å [AgP₄, with angles of 97, 107, 116 and 118°]", "In": "4 P (1 at 2.52, 2 at 2.63 and 1 at 2.84 Å) and 2 Ag at 2.91 Å [InP₄ tetrahedron, uneven bonds, angles 95 to 117°]", "P1": "2 In at 2.63 Å, 1 Ag at 2.64 Å and 4 Ba (1 at 3.19, 2 at 3.56 and 1 at 3.77 Å)", "P2": "2 In at 2.52 and 2.84 Å, 3 Ag (2 at 2.55 and 1 at 2.71 Å) and 2 Ba at 3.16 Å"}, "shortest_distances_of_other_pairs_Å": {"Ag–Ag": 3.5, "In–In": 3.63}, "lowest_mixture_of_other_formulas": [{"formula": "BaIn2P2", "space_group": "P2_1/m", "share_of_atoms": 0.5, "formation_energy_eV_per_atom": -0.771, "structure_is_from": "the Materials Project"}, {"formula": "BaP2", "space_group": "P2_1/c", "share_of_atoms": 0.3, "formation_energy_eV_per_atom": -1.016, "structure_is_from": "the Materials Project"}, {"formula": "Ag", "share_of_atoms": 0.2}], "energy_above_that_mixture_meV_per_atom": 99}, "structure": {"cell": {"a": 13.183, "b": 4.313, "c": 9.307, "beta": 98.81}, "sites": [["Ba", "4i", 0.1623, 0, 0.1828], ["Ag", "4i", 0.163, 0, 0.5649], ["In", "4i", 0.4433, 0, 0.3094], ["P", "4i", 0.1253, 0, 0.8356], ["P", "4i", 0.3697, 0, 0.5804]], "relaxed_in": "r²SCAN+rVV10", "before_relaxation": {"source": "a calculated one from the Alexandria database", "space_group": "C2/m", "cell": {"a": 13.453, "b": 4.365, "c": 9.353, "beta": 99.24}, "sites": [["Ba", "4i", 0.1657, 0, 0.1843], ["Ag", "4i", 0.1627, 0, 0.5646], ["In", "4i", 0.445, 0, 0.308], ["P", "4i", 0.1261, 0, 0.8352], ["P", "4i", 0.3691, 0, 0.5807]]}}, "notes_on_the_results": {"notes": ["DFT reaches this structure both by itself and after a learned potential has taken the relaxation's first steps. No distortion of lower symmetry was looked for, except any that an order of spins or orbitals brings, so the crystal may be unstable against one.", "With a gap as narrow as this crystal's, r²SCAN+rVV10 can put the wrong valley lowest, as it does in Ge.", "In a separate calculation of its elastic constants at 0 K, a strain lowered the structure's energy, so it came out mechanically unstable. These values are for it undistorted.", "Through its 6 P, Ba shares edges with 5 Ba, 3 Ag and 3 In, and corners with 4 Ba (Ba–P–Ba 142°), 4 Ag and 6 In. Through its 4 P, Ag shares edges with 3 Ba, 2 Ag and 2 In, and corners with 4 Ba, 2 Ag (Ag–P–Ag 116°) and 4 In. Through its 4 P, In shares edges with 3 Ba, 2 Ag and 1 In, and corners with 6 Ba, 4 Ag and 2 In (In–P–In 110°).", "No moments survive from a start with parallel spins.", "The band gap is indirect, from the zone-boundary point k = (0, 0, 0.5) to Γ. The least direct gap lies at Γ. Here k is in the reciprocal axes of the conventional cell.", "In r²SCAN+rVV10, a gap as narrow as this crystal's is often half the real one, or less."], "on_the_method": {"known_error": "On compounds with a large volume per atom in our tests, it missed measured formation enthalpies by 0.06 eV per atom and volumes by 1.7% on average. Its competing phases and elements may have used any of our builds. Put on one zero, their energies agreed within 0.13 meV per atom in nine of ten, but about one magnetic run in fifty ended in another state."}}, "run_times": {"relaxation_and_ground_state": ["The learned potential PET-MAD, first guess at the structure, which DFT may not use (10 atoms): 10 s on 4 vCPUs (Intel Xeon).", "r²SCAN+rVV10 single point, 4 runs (10 atoms, 48 k-points): from 11 s (light settings) to 18 s (spin-polarised) on 4 vCPUs (AMD EPYC), summing to 59 s.", "r²SCAN+rVV10 single point, 3 runs (10 atoms): from 7 s to 10 s (both of those: 192 k-points) on 16 vCPUs (AMD EPYC), summing to 24 s.", "r²SCAN+rVV10 relaxation, 2 runs (10 atoms): 9 s (48 k-points, 4 steps) and 11 s (80 k-points, 6 steps) on 16 vCPUs (AMD EPYC).", "r²SCAN+rVV10 single point with band energies, 2 runs (10 atoms, 108 k-points): 9 s (bands at 50 k-points) and 12 s (bands at 139 k-points) on 16 vCPUs (AMD EPYC).", "r²SCAN+rVV10 single point with band energies (10 atoms, 108 k-points, bands at 10 k-points): 14 s on 4 vCPUs (AMD EPYC).", "Together these used 23 vCPU-minutes."]}}